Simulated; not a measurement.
{"formula": "Sc2NiGa", "space_group": "Fm-3m", "property": "orbital make-up of the electronic states", "method": {"name": "r²SCAN, with Löwdin's projections of the states", "program": "our DFT code", "known_error": "In our tests on 61 crystals, our DFT code and VASP agreed within 0.05 eV on a centre and 1 point on a share nine times in ten, but another choice of orbitals often changes a share by 10 to 60% of itself, and typically moves a centre by 0.1 eV, or by 0.3 for an early metal's d and 0.7 for a metal's p."}, "notes": ["Our DFT code projects the states on free atoms' orbitals, made orthogonal by Löwdin's method, and our own script averages over energy, so counts and shares are approximate.", "A shell's centre is the mean energy of the middle 80% of its filled states, over all its element's atoms, and its marks are the means around their 10% and 90% points. Its count includes its share of the bonds, so a formally empty shell has one too.", "Energies are from the Fermi level, and states are counted down to −12 eV, or −17 for Sc 3d, Ga 4s and Ga 4p. A shell may have gaps between its marks, so its centre is a mean and needn't be a level. Weight in a distant band can pull a mark far out, and the centre too.", "Densities of states are of both spins, and are converged to about 5%, except beside narrow peaks and in dips. Those at the Fermi level are averaged over about 0.1 eV, so beside a steep edge they take in its tail.", "The rest of the states lies in shells that aren't named, such as most elements' outer s, or in no orbital, as between the atoms. Most metals' empty p shells aren't projected on, so their neighbours' counts and shares take in part of that weight.", "The d shell of Sc is wide enough to take in part of the neighbours' states, so its weight in the filled states and at the Fermi level can be too high.", "The remaining notes are on the crystal's structure and ground state.", "r²SCAN can give a metal moments that are too large, or that the real one lacks, and can choose the wrong order."], "caution": "The crystal's structure or ground state is in some doubt; see the notes after the results.", "values": {"filled_shells": {"Sc 3d": {"electrons_per_atom": 1.9, "centre_eV": -1.89, "lower_mark_eV": -4.7, "upper_mark_eV": -0.3}, "Ni 3d": {"electrons_per_atom": 8.8, "centre_eV": -1.98, "lower_mark_eV": -2.7, "upper_mark_eV": -1.0}, "Ga 4s": {"electrons_per_atom": 1.3, "centre_eV": -6.7, "lower_mark_eV": -7.7, "upper_mark_eV": -3.6}, "Ga 4p": {"electrons_per_atom": 2.8, "centre_eV": -2.29, "lower_mark_eV": -4.2, "upper_mark_eV": -0.6}}, "states_at_the_fermi_level_per_eV_per_atom": 0.57, "mean_states_per_eV_per_atom_in_ranges_from_the_fermi_level": {"−1.5 to 0 eV": 0.76, "−0.3 to 0 eV": 0.68, "0 to 0.3 eV": 0.34, "0 to 1.5 eV": 0.79}, "shares_at_the_fermi_level_percent": {"Sc 3d": 47, "Ni 3d": 23, "Ga 4p": 19, "Ga 4s": 1, "the rest": 10}, "states_at_the_fermi_level_per_eV_per_atom_of_its_element": {"Sc 3d": 0.54, "Ni 3d": 0.53, "Ga 4s": 0.018, "Ga 4p": 0.42}}, "structure": {"cell": {"a": 6.508}, "sites": [["Sc", "8c", 0.25, 0.25, 0.25], ["Ni", "4a", 0, 0, 0], ["Ga", "4b", 0.5, 0.5, 0.5]], "relaxed_in": "r²SCAN", "starting_structure": "a calculated one from the Materials Project"}, "ground_state": {"method": "r²SCAN", "program": "our DFT code", "energy_above_hull_meV_per_atom": 52, "magnetic_order": "antiferromagnetic"}, "notes_on_the_results": {"notes": ["Within 1.5 eV of the Fermi level the density of states, per eV and atom and averaged over about 0.1 eV, is highest (1.50) at +0.75 eV. It stays above half of that from +0.53 to +0.93 eV. Within 1.5 eV of the Fermi level it is lowest (0.29) at +1.05 eV.", "The remaining notes are on the crystal's structure and ground state.", "Another structure of this formula, one from Alexandria in space group P4/mmm, lies 19 meV per atom below the crystal."]}, "run_times": {"this_property": ["Our DFT code, r²SCAN single point with density of states (8 atoms, 384 k-points, 1,960-point k-mesh for the density of states, spin-polarised): 22 s on 16 vCPUs (AMD EPYC)."]}}